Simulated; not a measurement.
{"formula": "K4Pa3UN8", "space_group": "R-3m", "property": "effective masses", "method": {"name": "r²SCAN without spin–orbit coupling or phonons, as the bare bands' conductivity masses, averaged over each edge's carriers at 300 K", "program": "The DFT code and BoltzTraP2 26.3.1"}, "notes": ["A carrier's mass is the harmonic mean over directions.", "The distance to the next band is the least at one k-point, among the states within 0.1 eV of the edge.", "The masses are averaged over magnetic domains.", "The moments are held in their order, which a real crystal may have lost at 300 K. Another order, even of nearly the same energy, can halve or double a heavy mass.", "Values are capped at 50 mₑ. A heavier mass is only rough, and the interpolation's noise can make it far too light.", "The calculated cell is nearly 8 copies of a smaller one. That folds the bands, so the next band can be the same one, brought from another wavevector.", "In reality an actinide's 5f bands are much changed by spin–orbit coupling and by correlation, which are left out, so the figures for any edge that is made of them are only a rough guide.", "The remaining notes are on the crystal's structure and ground state.", "Few compounds of Pa have been made, so a missing competing phase is likelier than usual.", "A partly filled 5f shell has several states in r²SCAN, and a calculation can end in one that is up to 0.1 eV per atom above the lowest, with another gap and another ranking of the magnetic orders. In our tests against measurement, r²SCAN bound U₂N₃ too strongly, by 0.12 to 0.15 eV per atom, though it had UN's formation energy right.", "The ground state's moments on uranium are the spins alone, without the orbital moments that spin–orbit coupling brings. The real moments on uranium, and their order, may be quite different, or they may vanish.", "r²SCAN puts the filled 5f levels of uranium too high and the empty ones too low, so the real gap may be much wider than r²SCAN's.", "With spin–orbit coupling a gap in r²SCAN is usually too narrow, so it needn't be nearer the real one than the gap without.", "r²SCAN can choose the wrong magnetic order, or give one to a crystal that really has none."], "caution": "Some of these results are doubtful; see the notes after them.", "values": {"electron_mass_mₑ": 8.7, "electron_masses_by_direction_mₑ": {"in the ab plane": 16, "along c": 4.5}, "electron_density_of_states_mass_mₑ": 6.7, "effective_density_of_conduction_states_at_300_K_per_cm3": 4.4e+20, "distance_to_the_next_conduction_band_of_its_spin_eV": 0.0, "hole_mass_mₑ": "over 50", "hole_masses_by_direction_mₑ": {"in the ab plane": "over 50", "along c": 38}, "hole_density_of_states_mass_mₑ": 18, "effective_density_of_valence_states_at_300_K_per_cm3": 1.9e+21, "distance_to_the_next_valence_band_of_its_spin_eV": 1.11}, "structure": {"cell": {"a": 7.17, "c": 19.137}, "sites": [["K", "3a", 0, 0, 0], ["K", "9e", 0.5, 0, 0], ["Pa", "9d", 0.5, 0, 0.5], ["U", "3b", 0, 0, 0.5], ["N", "6c", 0, 0, 0.2202], ["N", "18h", 0.1652, 0.8348, 0.5537]], "relaxed_in": "r²SCAN", "starting_structure": "a calculated one from the Alexandria database"}, "ground_state": {"method": "r²SCAN", "program": "dft", "energy_above_hull_meV_per_atom": 0, "magnetic_order": "antiferromagnetic"}, "notes_on_the_results": {"notes": ["Holes: 160 mₑ in the ab plane and 38.1 along c, with a harmonic mean of 77. Their density-of-states mass, with all bands and valleys, is 17.7 mₑ. At the edge's own wavevector, the next band of its spin lies 1.11 eV lower. Among the states within 0.1 eV of the edge, that vertical distance is no smaller.", "The gap of these bands, 1.19 eV, is well under HSE06's, 3.06, so their edges may be other states than the real ones, or have other shapes.", "The remaining notes are on the crystal's structure and ground state.", "The spins lie 7.2 Å or more apart and hardly couple, so they would be paramagnetic at all but the lowest temperatures."], "on_the_method": {"known_error": "We have no test on magnets or on bands as narrow as its electrons' and holes', whose masses depend strongly on the functional, and whose real carriers often hop as small polarons."}}, "run_times": {"this_property": ["r²SCAN single point with band energies, 6 runs (32 atoms, 100 k-points, spin-polarised): from 43 s (bands at 1 k-point) to 4.1 min (bands at 96 k-points) on 16 vCPUs, summing to 15 min.", "BoltzTraP2, band interpolation and Boltzmann transport (32 atoms, 26 bands, 303 irreducible k-points): 6 s on 4 vCPUs (AMD EPYC).", "Together these used 3.9 vCPU-hours."]}}